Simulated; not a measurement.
{"formula": "Hf2CuZn3", "space_group": "Fmmm", "property": "electric field gradients and quadrupole couplings", "method": {"name": "r²SCAN", "program": "dft", "known_error": "In our tests on 74 crystals, 83 quadrupole couplings of various elements lay typically 10% from the measured ones, and within 25% four times in five, though small ones can be far off."}, "notes": ["The gradients are for atoms at rest. Vzz is the tensor's principal value of largest size. A coupling is the size of eQVzz/h, for the isotope's tabulated quadrupole moment Q (Stone, IAEA, INDC(NDS)-0833, 2021). A site's number counts its element's sites in the structure's order.", "Spin–orbit coupling is left out, which can move the gradients at and beside Hf. In our tests it moved some heavy elements' by next to nothing, and Bi's in Bi₂Se₃ by over half."], "structure": {"cell": {"a": 6.166, "b": 8.513, "c": 14.751}, "sites": [["Hf", "8f", 0.25, 0.25, 0.25], ["Hf", "8g", 0.2467, 0, 0], ["Cu", "8i", 0, 0, 0.1668], ["Zn", "8i", 0, 0, 0.3325], ["Zn", "16m", 0, 0.2485, 0.0838]], "relaxed_in": "r²SCAN", "starting_structure": "a calculated one from the Alexandria database"}, "values": {"sites": {"Hf1": {"Vzz_1e21_V_per_m2": -23.7, "asymmetry": 0.06, "isotope": "177Hf", "quadrupole_coupling_size_MHz": 1933, "highest_NQR_line_MHz": 414}, "Hf2": {"Vzz_1e21_V_per_m2": -27.0, "asymmetry": 0.05, "isotope": "177Hf", "quadrupole_coupling_size_MHz": 2203, "highest_NQR_line_MHz": 472}, "Cu": {"Vzz_1e21_V_per_m2": 5.03, "asymmetry": 0.05, "Vzz_axis": "along a", "isotope": "63Cu", "quadrupole_coupling_size_MHz": 26.8, "highest_NQR_line_MHz": 13.4}, "Zn1": {"Vzz_1e21_V_per_m2": 7.34, "asymmetry": 0.15, "isotope": "67Zn", "quadrupole_coupling_size_MHz": 21.6, "highest_NQR_line_MHz": 6.46}, "Zn2": {"Vzz_1e21_V_per_m2": 6.09, "asymmetry": 0.16, "isotope": "67Zn", "quadrupole_coupling_size_MHz": 18.0, "highest_NQR_line_MHz": 5.36}}}, "ground_state": {"method": "r²SCAN", "program": "dft", "energy_above_hull_meV_per_atom": 43, "magnetic_order": "none"}, "notes_on_the_results": {"notes": ["By Löwdin's projections, Cu's d orbitals hold 9.68 electrons, and dxy + dx²−y² − (dxz + dyz)/2 − dz² is −0.03, with z along the axis of Vzz. These counts move charge from anions to cations, so they compare only between sites with like neighbours, and to about 0.03 electron. A positive imbalance makes Vzz more positive, but uneven p orbitals, which aren't counted, often outweigh it.", "At Hf1, Hf2, Zn1 and Zn2, a coarser mesh of k-points may change the gradient by up to a quarter, or by 0.04 × 10²¹ V/m² where it is small."]}, "run_times": {"this_property": ["r²SCAN single point with electric field gradients, 2 runs (12 atoms): 28 s (504 k-points) and 60 s (1,152 k-points) on 16 vCPUs (Intel Xeon).", "r²SCAN single point (12 atoms, 504 k-points): 31 s on 16 vCPUs (Intel Xeon).", "Together these used 32 vCPU-minutes."]}}